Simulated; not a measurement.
{"formula": "Ca3MgZn", "space_group": "Cmcm", "property": "electric field gradients and quadrupole couplings", "method": {"name": "r²SCAN", "program": "dft", "known_error": "In our tests on 74 crystals, 83 quadrupole couplings of various elements lay typically 10% from the measured ones, and within 25% four times in five, though small ones can be far off."}, "notes": ["The gradients are for atoms at rest. Vzz is the tensor's principal value of largest size. A coupling is the size of eQVzz/h, for the isotope's tabulated quadrupole moment Q (Stone, IAEA, INDC(NDS)-0833, 2021). A site's number counts its element's sites in the structure's order."], "caution": "Some of these results are doubtful; see the notes after them.", "structure": {"cell": {"a": 5.397, "b": 21.077, "c": 5.392}, "sites": [["Ca", "4c", 0, 0.0691, 0.25], ["Ca", "4c", 0, 0.2497, 0.25], ["Ca", "4c", 0, 0.4295, 0.25], ["Mg", "4c", 0, 0.8408, 0.25], ["Zn", "4c", 0, 0.66, 0.25]], "relaxed_in": "r²SCAN", "starting_structure": "a calculated one from the Alexandria database"}, "values": {"sites": {"Ca1": {"Vzz_1e21_V_per_m2": -0.11, "asymmetry": 0.09, "isotope": "43Ca", "quadrupole_coupling_size_MHz": 0.11, "highest_NQR_line_MHz": 0.024}, "Ca2": {"Vzz_1e21_V_per_m2": 0.07, "asymmetry": 0.19, "isotope": "43Ca", "quadrupole_coupling_size_MHz": 0.074, "highest_NQR_line_MHz": 0.016}, "Ca3": {"Vzz_1e21_V_per_m2": 0.11, "asymmetry": 0.51, "isotope": "43Ca", "quadrupole_coupling_size_MHz": 0.108, "highest_NQR_line_MHz": 0.022}, "Mg": {"Vzz_1e21_V_per_m2": -0.11, "asymmetry": 0.18, "isotope": "25Mg", "quadrupole_coupling_size_MHz": 0.538, "highest_NQR_line_MHz": 0.16}, "Zn": {"Vzz_1e21_V_per_m2": 0.51, "asymmetry": 0.07, "Vzz_axis": "along b", "isotope": "67Zn", "quadrupole_coupling_size_MHz": 1.49, "highest_NQR_line_MHz": 0.448}}}, "ground_state": {"method": "r²SCAN", "program": "dft", "energy_above_hull_meV_per_atom": 51, "magnetic_order": "none"}, "notes_on_the_results": {"notes": ["At Zn, a coarser mesh of k-points changes the gradient by 12%.", "At Ca1, Ca2, Ca3 and Mg, a coarser mesh of k-points may change the gradient by up to a quarter, or by 0.04 × 10²¹ V/m² where it is small."]}, "run_times": {"this_property": ["r²SCAN single point with electric field gradients, 2 runs (10 atoms): 13 s (576 k-points) and 22 s (1,350 k-points) on 16 vCPUs (AMD EPYC)."]}}